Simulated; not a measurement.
{"formula": "Y2MgSi2", "space_group": "P4/mbm", "property": "relaxed structure and formation energy", "method": {"name": "r²SCAN", "program": "dft", "known_error": "On alloys and other crystals with few anions or none in our tests, it missed measured formation enthalpies by 0.05 eV per atom and volumes by 1.5% on average. Its competing phases and elements may have used any of our builds. Put on one zero, their energies agreed within 0.13 meV per atom in nine of ten, but about one magnetic run in fifty ended in another state."}, "notes": ["A learned potential took the relaxation's first steps, and DFT finished it. No distortion of lower symmetry was looked for, except any that an order of spins or orbitals brings, so the crystal may be unstable against one.", "The hull is built from a list of measured and predicted phases of these elements, in the same method. Most of those were relaxed by a learned potential and then loosely by DFT, which in a few left the potential's cell as it was.", "In our tests the cohesive energies of 22 transition metals missed by 0.4 eV per atom on average, and a compound carries its elements' errors in proportion.", "The states at the Fermi level are averaged over about 0.1 eV.", "The formation energy is relative to hcp Y (ferromagnetic in r²SCAN, unlike the real metal; the moments lower that metal by about 40 meV per Y atom), hcp Mg and diamond Si.", "Our list of phases has no other structure of this formula, so none was compared.", "The relaxed crystal is itself among the listed phases, one from the Materials Project."], "values": {"formation_energy_eV_per_atom": -0.787, "energy_above_hull_meV_per_atom": 0, "cohesive_energy_eV_per_atom": 4.64, "band_gap_eV": 0.0, "states_at_fermi_level_per_eV_per_atom": 0.29, "unenhanced_sommerfeld_coefficient_mJ_per_K2_per_mol_of_atoms": 0.68, "density_g_per_cm3": 3.94, "volume_Å3_per_atom": 21.77, "magnetic_order": "none", "dimensions_of_bonding": 3, "is_polar": false, "nearest_neighbours_Å": {"Si–Si": 2.39, "Mg–Si": 2.87, "Y–Si": 2.96}, "neighbours": {"Y": "6 Si (2 at 2.96 and 4 at 3.03 Å), 4 Mg at 3.38 Å and 5 Y (1 at 3.63 and 4 at 3.73 Å)", "Mg": "4 Si at 2.87 Å and 8 Y at 3.38 Å", "Si": "1 Si at 2.39 Å, 2 Mg at 2.87 Å and 6 Y (2 at 2.96 and 4 at 3.03 Å)"}, "lowest_mixture_of_other_formulas": [{"formula": "YSi", "space_group": "Cmcm", "share_of_atoms": 0.8, "formation_energy_eV_per_atom": -0.9, "structure_is_from": "the Materials Project"}, {"formula": "Mg", "share_of_atoms": 0.2}], "energy_above_that_mixture_meV_per_atom": -66}, "structure": {"cell": {"a": 7.182, "c": 4.22}, "sites": [["Y", "4g", 0.1788, 0.6788, 0], ["Mg", "2b", 0, 0, 0.5], ["Si", "4h", 0.3826, 0.8826, 0.5]], "relaxed_in": "r²SCAN", "before_relaxation": {"source": "a calculated one from the Materials Project", "space_group": "P4/mbm", "cell": {"a": 7.187, "c": 4.211}, "sites": [["Y", "4g", 0.1786, 0.6786, 0], ["Mg", "2b", 0, 0, 0.5], ["Si", "4h", 0.3827, 0.8827, 0.5]]}}, "notes_on_the_results": {"notes": ["No lower state came from starting with parallel spins.", "Its electrons could fill whole bands, but these overlap the next by at least 0.89 eV."]}, "run_times": {"relaxation_and_ground_state": ["The learned potential PET-MAD, first guess at the structure, which DFT may not use (10 atoms): 20 s on 4 vCPUs (AMD EPYC).", "r²SCAN single point, 5 runs (10 atoms): from 4 s (48 k-points, spin-polarised) to 9 s (400 k-points) on 4 vCPUs (AMD EPYC), summing to 32 s.", "r²SCAN relaxation (10 atoms, 180 k-points, 6 steps): 8 s on 16 vCPUs (AMD EPYC).", "r²SCAN single point with band energies (10 atoms, 192 k-points, bands at 128 k-points): 15 s on 4 vCPUs (AMD EPYC).", "Together these used 6.6 vCPU-minutes."]}}